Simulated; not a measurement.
{"formula": "PdPtSb", "space_group": "P4/nmm", "property": "Mössbauer parameters", "of": {"nucleus": "121Sb"}, "method": {"name": "r²SCAN", "program": "dft", "known_error": "In our tests its isomer shifts missed 16 measured ones by 0.5 mm/s on average, and its quadrupole couplings missed 83 measured ones of various elements, three of them Sb's, by 10% in the median."}, "notes": ["The parameters are for atoms at rest. Velocities are for the γ ray of 37.13 keV. The coupling is eQVzz, for the ground level's tabulated quadrupole moment Q of −543 mb (Stone, IAEA, INDC(NDS)-0833, 2021).", "The isomer shift is against InSb, from the density at the nucleus by a straight line that is fitted to the measured shifts of 16 sites. In our tests that line put InSb itself at +0.47 mm/s, and not at zero. How well it ranks similar crystals hasn't been tested.", "Spin–orbit coupling is left out, which can move the gradients at and beside Pt and Sb. In our tests it moved some heavy elements' by next to nothing, and Bi's in Bi₂Se₃ by over half."], "structure": {"origin_choice": 2, "cell": {"a": 4.088, "c": 6.545}, "sites": [["Pd", "2c", 0.25, 0.25, 0.3195], ["Pt", "2a", 0.75, 0.25, 0], ["Sb", "2c", 0.25, 0.25, 0.7201]], "relaxed_in": "r²SCAN", "starting_structure": "a calculated one from the Alexandria database"}, "values": {"sites": {"Sb": {"isomer_shift_mm_per_s": 0.66, "quadrupole_coupling_mm_per_s": 4.72, "Vzz_1e21_V_per_m2": -10.8, "asymmetry": 0, "Vzz_axis": "along c (towards a neighbouring Pd)"}}}, "ground_state": {"method": "r²SCAN", "program": "dft", "energy_above_hull_meV_per_atom": 99, "magnetic_order": "none"}, "notes_on_the_results": {"notes": ["By Löwdin's projections, Sb's valence shell holds 1.65 s and 3.29 p electrons, of which the p orbital along the axis of Vzz holds 1.15 electrons, and the two across it 1.07 each on average. These counts move charge from anions to cations, so they compare only between sites with like neighbours, and to about 0.03 electron. In our tests an imbalance of under 0.2 electron followed the gradient poorly. In a few test crystals an s electron was worth about −19 mm/s of shift, and a p electron +1."]}, "run_times": {"this_property": ["r²SCAN single point with electric field gradients (6 atoms, 3,528 k-points): 12 s on 16 vCPUs (Intel Xeon).", "r²SCAN single point with electric field gradients (6 atoms, 1,690 k-points): 24 s on 4 vCPUs (Intel Xeon).", "r²SCAN single point (6 atoms, 810 k-points): 26 s on 4 vCPUs (Intel Xeon).", "Together these used 6.5 vCPU-minutes."]}}